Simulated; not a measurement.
{"material": "Y(0001) on TaN(10−11) (ε-TaN structure)", "family": "metal films on ceramics with which they would react", "design": {"metal": "Y(0001)", "substrate": "epsilon-TaN(10-11)"}, "interface": "Y(0001) on TaN(10−11) (ε-TaN structure)", "metal_structure": "hcp", "model": "A clean film on a clean face, at 0 K. It is strained to a common cell with at least six of its atoms to a layer, and never to a smaller one or a multiple of that, even where the two lattices match, so it usually meets the face at many different sites. The work of adhesion is the work to part them, or twice the metal's surface energy if that is less. The contact angle follows from it by the Young–Dupré equation.", "method": "r²SCAN+rVV10 with PAW at 450 eV, in the DFT code. The learned potential PET-MAD searched for the face's reconstruction and the film's placing, and DFT relaxed the lowest that it found, with the ceramic's lower half held and the film's outer layers rigid. There is no dipole correction. Each material's crystal and surface energy, and an insulator's band edges, were calculated once beforehand, and aren't among this design's timed runs.", "check_against_measurements": {"summary": "This method failed its check. On 45 pairs that would react, changes in the work of adhesion were 1.3 J/m² from those of liquid drops, mostly read at second hand, where 0.45 was allowed and predicting none gives 0.94. Under half of the large changes had the right sign. The drops' works were divided by 0.78, for temperature. A real drop lies on the products of its reaction, while this film lies on the unreacted crystal. The angle was not scored, and the height and any barrier are unchecked.", "properties": {}}, "caution": "Some of these results are doubtful; see the notes after them.", "work_of_adhesion_J_per_m2": 2.42, "work_to_part_J_per_m2": 3.36, "work_to_part_before_sides_relax_J_per_m2": 4.53, "work_to_part_by_PET_MAD_J_per_m2": 2.86, "contact_angle_degrees": 0, "metal_surface_energy_J_per_m2": 1.21, "ceramic_surface_energy_mean_of_both_faces_J_per_m2": 2.94, "first_layer_above_highest_ceramic_atom_angstrom": 1.42, "first_layer_to_nearest_ceramic_atom": {"Y–N": {"least_angstrom": 2.25, "mean_angstrom": 2.47}, "Y–Ta": {"least_angstrom": 3.02, "mean_angstrom": 3.12}}, "in_the_top_angstrom_of_a_cell_of_the_bare_face": "2 N and 2 Ta", "area_angstrom2": 138.8, "film_principal_strains": [0.0217, -0.0274], "angle_as_laid_between_film_shortest_in_plane_bond_and_face_shortest_repeat_degrees": 14.5, "k_mesh": [3, 2, 1], "crystals": ["TaN is indexed in P-62m, with a = 5.189 Å, c = 2.904 Å, as DFT relaxed it. It started from the Crystallography Open Database's entry 2106407, which PET-MAD relaxed first."], "structure_relaxed_by_PET_MAD": {"cell_angstrom": [[-8.21, 4.669, 0.0], [-5.101, -14.007, 0.0], [0.0, 0.0, 30.605]], "elements": ["N", "N", "N", "N", "N", "Ta", "Ta", "Ta", "Ta", "Ta", "Ta", "Ta", "Ta", "Ta", "Ta", "N", "N", "N", "N", "N", "Ta", "Ta", "Ta", "Ta", "Ta", "N", "N", "N", "N", "N", "N", "N", "N", "N", "N", "Ta", "Ta", "Ta", "Ta", "Ta", "Ta", "Ta", "Ta", "Ta", "Ta", "N", "N", "N", "N", "N", "Ta", "Ta", "Ta", "Ta", "Ta", "N", "N", "N", "N", "N", "N", "N", "N", "N", "N", "Ta", "Ta", "Ta", "Ta", "Ta", "Ta", "Ta", "Ta", "Ta", "Ta", "N", "N", "N", "N", "N", "Ta", "Ta", "Ta", "Ta", "Ta", "N", "N", "N", "N", "N", "N", "N", "N", "N", "N", "Ta", "Ta", "Ta", "Ta", "Ta", "Ta", "Ta", "Ta", "Ta", "Ta", "N", "N", "N", "N", "N", "Ta", "Ta", "Ta", "Ta", "Ta", "N", "N", "N", "N", "N", "Y", "Y", "Y", "Y", "Y", "Y", "Y", "Y", "Y", "Y", "Y", "Y", "Y", "Y", "Y", "Y", "Y", "Y", "Y", "Y", "Y", "Y", "Y", "Y", "Y", "Y", "Y", "Y", "Y", "Y", "Y", "Y", "Y", "Y", "Y", "Y", "Y", "Y", "Y", "Y", "Y", "Y", "Y", "Y", "Y", "Y", "Y", "Y"], "positions_angstrom": [[-5.246, -12.288, 5.5], [-9.774, -2.95, 5.5], [-7.51, -7.619, 5.5], [-6.091, 1.719, 5.5], [-3.827, -2.95, 5.5], [-9.395, -7.481, 6.058], [-5.712, -2.812, 6.058], [-3.448, -7.481, 6.058], [-7.131, -12.15, 6.058], [-7.976, 1.857, 6.058], [-4.341, -10.759, 6.386], [-8.869, -1.421, 6.386], [-6.605, -6.09, 6.386], [-10.288, -10.759, 6.386], [-2.923, -1.421, 6.386], [-11.032, -8.893, 6.328], [-7.35, -4.224, 6.328], [-5.086, -8.893, 6.328], [-3.667, 0.445, 6.328], [-9.614, 0.445, 6.328], [-13.096, -9.269, 6.712], [-9.414, -4.6, 6.712], [-7.15, -9.269, 6.712], [-5.731, 0.069, 6.712], [-3.467, -4.6, 6.712], [-10.728, -6.317, 7.314], [-7.045, -1.648, 7.314], [-4.781, -6.317, 7.314], [-8.464, -10.986, 7.314], [-1.099, -1.648, 7.314], [-8.814, -8.29, 7.854], [-5.132, -3.621, 7.854], [-11.078, -3.621, 7.854], [-6.55, -12.959, 7.854], [-7.396, 1.048, 7.854], [-10.912, -8.174, 8.384], [-7.23, -3.505, 8.384], [-4.966, -8.174, 8.384], [-3.547, 1.164, 8.384], [-1.283, -3.505, 8.384], [-5.671, -11.386, 8.793], [-10.199, -2.048, 8.793], [-7.935, -6.717, 8.793], [-6.516, 2.621, 8.793], [-4.252, -2.048, 8.793], [-6.568, -9.565, 8.791], [-2.885, -4.896, 8.791], [-8.832, -4.896, 8.791], [-12.514, -9.565, 8.791], [-5.149, -0.227, 8.791], [-10.907, -5.292, 9.193], [-7.224, -0.623, 9.193], [-4.96, -5.292, 9.193], [-8.643, -9.962, 9.193], [-1.278, -0.623, 9.193], [-12.106, -7.003, 9.752], [-8.424, -2.334, 9.752], [-6.16, -7.003, 9.752], [-4.741, 2.336, 9.752], [-2.477, -2.334, 9.752], [-10.233, -8.966, 10.302], [-6.55, -4.296, 10.304], [-4.288, -8.971, 10.29], [-2.87, 0.366, 10.299], [-8.815, 0.37, 10.292], [-12.323, -8.857, 10.849], [-8.637, -4.191, 10.851], [-6.383, -8.864, 10.835], [-4.959, 0.475, 10.845], [-2.7, -4.189, 10.839], [-9.363, -7.421, 11.295], [-5.678, -2.755, 11.303], [-3.414, -7.421, 11.271], [-7.095, -12.095, 11.283], [-7.942, 1.918, 11.279], [-10.234, -5.599, 11.249], [-6.554, -0.936, 11.246], [-4.296, -5.602, 11.241], [-7.98, -10.28, 11.24], [-0.608, -0.929, 11.247], [-4.113, -10.642, 11.659], [-8.644, -1.305, 11.656], [-6.381, -5.978, 11.66], [-10.064, -10.647, 11.661], [-2.692, -1.309, 11.666], [-5.305, -12.351, 12.192], [-9.836, -3.015, 12.184], [-7.567, -7.7, 12.177], [-6.155, 1.645, 12.193], [-3.883, -3.019, 12.194], [-5.703, -9.619, 12.7], [-2.016, -4.934, 12.702], [-7.948, -4.945, 12.749], [-11.635, -9.602, 12.73], [-4.265, -0.28, 12.73], [-10.085, -4.904, 13.292], [-6.419, -0.252, 13.285], [-4.171, -4.891, 13.296], [-7.849, -9.574, 13.284], [-0.46, -0.229, 13.298], [-10.755, -8.058, 13.807], [-7.058, -3.391, 13.809], [-4.776, -8.088, 13.734], [-3.34, 1.249, 13.775], [-9.305, 1.264, 13.75], [-11.699, -6.246, 13.706], [-8.02, -1.589, 13.705], [-5.733, -6.288, 13.693], [-9.421, -10.962, 13.692], [-2.041, -1.601, 13.722], [-5.63, -11.328, 14.028], [-10.162, -1.969, 14.013], [-7.858, -6.697, 14.024], [-6.482, 2.685, 14.028], [-4.168, -2.0, 14.048], [-8.843, -8.403, 14.827], [-5.152, -3.737, 14.844], [-11.117, -3.668, 14.713], [-6.578, -13.046, 14.766], [-7.436, 0.993, 14.728], [-18.652, -8.766, 16.198], [-15.442, -10.238, 16.033], [-13.286, -14.737, 15.99], [-18.923, -11.899, 16.834], [-16.354, -13.711, 16.236], [-14.15, -17.904, 16.302], [-19.148, -15.1, 16.032], [-16.91, -19.431, 15.946], [-14.345, -21.166, 16.831], [-19.982, -18.431, 16.212], [-17.84, -22.66, 16.33], [-9.537, -10.329, 15.969], [-11.377, -12.344, 19.372], [-17.242, -10.346, 19.439], [-14.972, -13.051, 19.406], [-12.723, -15.782, 19.472], [-18.511, -13.909, 19.479], [-16.317, -16.593, 19.044], [-13.854, -19.222, 19.558], [-19.874, -17.374, 19.451], [-17.419, -20.152, 19.353], [-15.179, -23.001, 19.458], [-20.998, -20.973, 19.032], [-13.671, -9.631, 19.54], [-17.551, -8.284, 22.263], [-15.239, -11.008, 22.263], [-12.928, -13.732, 22.263], [-18.826, -11.786, 22.263], [-16.514, -14.51, 22.263], [-14.203, -17.234, 22.263], [-20.102, -15.288, 22.263], [-17.79, -18.012, 22.263], [-15.478, -20.735, 22.263], [-21.377, -18.79, 22.263], [-19.065, -21.513, 22.263], [-11.652, -10.23, 22.263], [-11.307, -12.305, 25.105], [-17.206, -10.36, 25.105], [-14.894, -13.083, 25.105], [-12.582, -15.807, 25.105], [-18.481, -13.861, 25.105], [-16.169, -16.585, 25.105], [-13.857, -19.309, 25.105], [-19.756, -17.363, 25.105], [-17.444, -20.087, 25.105], [-15.132, -22.81, 25.105], [-21.031, -20.865, 25.105], [-13.619, -9.581, 25.105]]}, "structure_relaxed_by_DFT": {"cell_angstrom": [[-8.21, 4.669, 0.0], [-5.101, -14.007, 0.0], [0.0, 0.0, 30.605]], "elements": ["N", "N", "N", "N", "N", "Ta", "Ta", "Ta", "Ta", "Ta", "Ta", "Ta", "Ta", "Ta", "Ta", "N", "N", "N", "N", "N", "Ta", "Ta", "Ta", "Ta", "Ta", "N", "N", "N", "N", "N", "N", "N", "N", "N", "N", "Ta", "Ta", "Ta", "Ta", "Ta", "Ta", "Ta", "Ta", "Ta", "Ta", "N", "N", "N", "N", "N", "Ta", "Ta", "Ta", "Ta", "Ta", "N", "N", "N", "N", "N", "N", "N", "N", "N", "N", "Ta", "Ta", "Ta", "Ta", "Ta", "Ta", "Ta", "Ta", "Ta", "Ta", "N", "N", "N", "N", "N", "Ta", "Ta", "Ta", "Ta", "Ta", "N", "N", "N", "N", "N", "N", "N", "N", "N", "N", "Ta", "Ta", "Ta", "Ta", "Ta", "Ta", "Ta", "Ta", "Ta", "Ta", "N", "N", "N", "N", "N", "Ta", "Ta", "Ta", "Ta", "Ta", "N", "N", "N", "N", "N", "Y", "Y", "Y", "Y", "Y", "Y", "Y", "Y", "Y", "Y", "Y", "Y", "Y", "Y", "Y", "Y", "Y", "Y", "Y", "Y", "Y", "Y", "Y", "Y", "Y", "Y", "Y", "Y", "Y", "Y", "Y", "Y", "Y", "Y", "Y", "Y", "Y", "Y", "Y", "Y", "Y", "Y", "Y", "Y", "Y", "Y", "Y", "Y"], "positions_angstrom": [[-5.246, -12.288, 5.5], [-9.774, -2.95, 5.5], [-7.51, -7.619, 5.5], [-6.091, 1.719, 5.5], [-3.827, -2.95, 5.5], [-9.395, -7.481, 6.058], [-5.712, -2.812, 6.058], [-3.448, -7.481, 6.058], [-7.131, -12.15, 6.058], [-7.976, 1.857, 6.058], [-4.341, -10.759, 6.386], [-8.869, -1.421, 6.386], [-6.605, -6.09, 6.386], [-10.288, -10.759, 6.386], [-2.923, -1.421, 6.386], [-11.032, -8.893, 6.328], [-7.35, -4.224, 6.328], [-5.086, -8.893, 6.328], [-3.667, 0.445, 6.328], [-9.614, 0.445, 6.328], [-13.096, -9.269, 6.712], [-9.414, -4.6, 6.712], [-7.15, -9.269, 6.712], [-5.731, 0.069, 6.712], [-3.467, -4.6, 6.712], [-10.728, -6.317, 7.314], [-7.045, -1.648, 7.314], [-4.781, -6.317, 7.314], [-8.464, -10.986, 7.314], [-1.099, -1.648, 7.314], [-8.814, -8.29, 7.854], [-5.132, -3.621, 7.854], [-11.078, -3.621, 7.854], [-6.55, -12.959, 7.854], [-7.396, 1.048, 7.854], [-10.912, -8.174, 8.384], [-7.23, -3.505, 8.384], [-4.966, -8.174, 8.384], [-3.547, 1.164, 8.384], [-1.283, -3.505, 8.384], [-5.671, -11.386, 8.793], [-10.199, -2.048, 8.793], [-7.935, -6.717, 8.793], [-6.516, 2.621, 8.793], [-4.252, -2.048, 8.793], [-6.568, -9.565, 8.791], [-2.885, -4.896, 8.791], [-8.832, -4.896, 8.791], [-12.514, -9.565, 8.791], [-5.149, -0.227, 8.791], [-10.907, -5.292, 9.193], [-7.224, -0.623, 9.193], [-4.96, -5.292, 9.193], [-8.643, -9.962, 9.193], [-1.278, -0.623, 9.193], [-12.106, -7.003, 9.752], [-8.424, -2.334, 9.752], [-6.16, -7.003, 9.752], [-4.741, 2.336, 9.752], [-2.477, -2.334, 9.752], [-10.238, -8.972, 10.284], [-6.556, -4.302, 10.286], [-4.293, -8.978, 10.28], [-2.874, 0.36, 10.285], [-8.821, 0.364, 10.279], [-12.323, -8.86, 10.834], [-8.639, -4.191, 10.839], [-6.383, -8.865, 10.827], [-4.958, 0.477, 10.838], [-2.702, -4.188, 10.829], [-9.356, -7.419, 11.257], [-5.673, -2.749, 11.262], [-3.405, -7.416, 11.236], [-7.084, -12.089, 11.245], [-7.931, 1.92, 11.243], [-10.245, -5.591, 11.224], [-6.565, -0.924, 11.219], [-4.306, -5.594, 11.214], [-7.985, -10.271, 11.21], [-0.618, -0.923, 11.217], [-4.119, -10.644, 11.653], [-8.653, -1.302, 11.646], [-6.392, -5.971, 11.649], [-10.072, -10.642, 11.648], [-2.703, -1.307, 11.655], [-5.302, -12.361, 12.173], [-9.836, -3.023, 12.165], [-7.568, -7.703, 12.165], [-6.154, 1.643, 12.177], [-3.888, -3.025, 12.179], [-5.702, -9.633, 12.684], [-2.019, -4.943, 12.684], [-7.949, -4.942, 12.727], [-11.633, -9.608, 12.703], [-4.272, -0.292, 12.708], [-10.078, -4.906, 13.271], [-6.413, -0.249, 13.264], [-4.164, -4.901, 13.265], [-7.839, -9.58, 13.253], [-0.451, -0.237, 13.269], [-10.75, -8.08, 13.792], [-7.057, -3.401, 13.791], [-4.79, -8.092, 13.705], [-3.354, 1.24, 13.743], [-9.315, 1.264, 13.716], [-11.684, -6.264, 13.663], [-8.013, -1.597, 13.662], [-5.725, -6.283, 13.647], [-9.404, -10.959, 13.633], [-2.037, -1.601, 13.672], [-5.627, -11.345, 14.03], [-10.167, -1.973, 14.009], [-7.847, -6.688, 14.013], [-6.476, 2.687, 14.029], [-4.158, -2.001, 14.039], [-8.823, -8.41, 14.76], [-5.136, -3.752, 14.788], [-11.117, -3.69, 14.644], [-6.575, -13.069, 14.697], [-7.431, 0.981, 14.655], [-18.637, -8.741, 16.175], [-15.406, -10.208, 16.017], [-13.279, -14.701, 15.98], [-18.988, -11.962, 16.772], [-16.32, -13.694, 16.194], [-14.122, -17.874, 16.241], [-19.07, -15.158, 16.009], [-16.893, -19.408, 15.944], [-14.315, -21.19, 16.771], [-19.954, -18.411, 16.165], [-17.754, -22.748, 16.256], [-9.445, -10.379, 15.946], [-11.365, -12.334, 19.309], [-17.228, -10.338, 19.339], [-14.965, -13.045, 19.336], [-12.725, -15.759, 19.428], [-18.498, -13.938, 19.406], [-16.293, -16.596, 18.934], [-13.821, -19.197, 19.436], [-19.853, -17.38, 19.386], [-17.39, -20.2, 19.325], [-15.146, -23.055, 19.374], [-20.941, -20.994, 18.947], [-13.64, -9.639, 19.493], [-17.527, -8.288, 22.179], [-15.216, -11.012, 22.179], [-12.904, -13.735, 22.179], [-18.803, -11.79, 22.179], [-16.491, -14.513, 22.179], [-14.179, -17.237, 22.179], [-20.078, -15.292, 22.179], [-17.766, -18.015, 22.179], [-15.454, -20.739, 22.179], [-21.353, -18.793, 22.179], [-19.041, -21.517, 22.179], [-11.629, -10.234, 22.179], [-11.283, -12.309, 25.021], [-17.182, -10.363, 25.021], [-14.87, -13.087, 25.021], [-12.558, -15.81, 25.021], [-18.457, -13.865, 25.021], [-16.145, -16.589, 25.021], [-13.834, -19.312, 25.021], [-19.732, -17.367, 25.021], [-17.421, -20.09, 25.021], [-15.109, -22.814, 25.021], [-21.008, -20.869, 25.021], [-13.595, -9.585, 25.021]]}, "work_of_adhesion_is_capped": "The calculated work to part is larger than the metal's own work of cohesion, so the work of adhesion is the latter. The work to part is the interface's, and a margin of under about 0.1 J/m² doesn't settle which would break first.", "notes_on_the_results": {"warnings": ["The first layer's atoms have moved sideways against one another by 1.1 Å in rms, so that layer has turned or rearranged under the rest of the film, and the results are for that structure. In PET-MAD this placing takes 2.86 J/m² to part, against a median of 2.79 for all 16.", "The ceramic's highest atom, from which the height is taken, is one N that stands 0.26 Å higher than the top of the bare face. It needn't have risen alone.", "By PET-MAD's energies of known phases, these two would react, by 0.45 eV an atom. This is their contact before any new phase has grown."]}, "run_times": ["search of a film's placings with PET-MAD (168 atoms): 309 s on 16 vCPUs (AMD EPYC).", "r²SCAN+rVV10 relaxation of a slab, 6 runs (48 to 168 atoms): 21 to 857 s each on 16 vCPUs (AMD EPYC)."]}